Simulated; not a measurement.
{"step": "CH2CH* → CH2* + CH*", "face": "Mo(321)", "about": "Part of a network of reactions for the thermal atomic layer deposition of Mo on itself. The slab was cut from the crystal at rev-vdW-DF2's lattice (a = 3.149 Å), and is 8.2 Å thick, with its lowest 45% of atoms held. It has narrow (110) terraces, between close-packed steps. In rev-vdW-DF2's tests of this slab with Cl, CO and an adatom, a finer k-mesh than the energies' moved an energy of adsorption by up to 0.02 eV (0.9%), a wider cell (where the site was the same) by 0.010 eV (0.5%), and more held layers by 0.007 eV (0.4%), where the percentages are of those energies' mean size.", "method": "Plane-wave PAW DFT in our DFT code. rev-vdW-DF2 made the structures and vibrations, from starts that learned potentials proposed, and r²SCAN+rVV10, optB88-vdW and RPBE are single points on those structures. optB88-vdW is close kin to rev-vdW-DF2, so their agreement shows little, and RPBE has no dispersion, so it binds large fragments too weakly. A star marks what is adsorbed. Each fragment is alone in its cell on a clean face, where a film that grows is crowded and rough. Energies are electronic, with no zero-point energy unless they say so. The slab is Mo66, with its lowest 30 atoms held, in a cell of 1.11 nm² by 25 Å, with a dipole correction. Its k-mesh is 2×2 shifted for structures and 3×3 for energies, which are extrapolated from a Gaussian smearing of 0.2 eV. Each energy had a search for lower electronic states. rev-vdW-DF2's also tested for a magnet, and the other methods have spin only where it found one. Wavenumbers are with the slab held still, so by the reduced mass the stretch of a bond to one of its atoms is too low, by up to about half where that atom is much the lighter. Reactants and products are each at their lowest found, and apart, from runs that aren't among those timed here. Atoms count as bonded within 1.22 times the sum of their covalent radii plus 0.1 Å, and hollows of different stacking aren't told apart.", "search": "The learned potential PET-MAD began 18 scans and 40 guesses with the bonds half made, and refined the lowest, which it also tried at 24 other places. Another learned potential climbed from 32 copies of the lowest tops. DFT tried 2 of the lowest paths, and a lower one may exist. Moves between sites and conformers are taken to be faster than the step. One calculator jumped between all these structures, which is the likely cause of any warning on its trajectory's energy.", "known_errors": ["Against 15 barriers of small molecules on Ru, Rh, Ir and NiAl, derived from measurements (three are those of functionals that match molecular beams, one of them RPBE), the mean absolute error was 0.41 eV (46% of the mean size) in rev-vdW-DF2, 0.50 (55%) in r²SCAN+rVV10, 0.35 (39%) in optB88-vdW and 0.16 (18%) in RPBE. On average rev-vdW-DF2 put the 7 from the gas 0.56 eV (77%) too low, the 5 splittings on the surface 0.29 eV (31%) too low and the 3 recombinations 0.28 eV (22%) too high. In rev-vdW-DF2, 29 differences between them of over 0.2 eV (0.87 on average) were 58% off, and 86% had the right sign. So rev-vdW-DF2 missed our pass mark (0.2 eV and 25%, with differences under 50% off and 85% right in sign). RPBE met it. Trends between faces are barely tested. No measured case had a halogen, a precursor or a large ligand, or was on Mo or a silicide.", "A random 162 steps were searched again on PET-MAD alone, about three times as hard and from another seed. In rev-vdW-DF2 its top was over 0.1 eV lower (about 14% of a typical barrier) in 24, and that much higher in 11. Only 10 of the lower ones were converged saddles that lead to the products, and those were at most 0.5 eV lower.", "As a test of the program alone, VASP made r²SCAN+rVV10 single points on the same structures for 1099 steps of smaller fragments without spin. Its barriers differed from our DFT code's by a mean 0.004 eV (0.6% of their mean size), and by at most 0.03."], "outcome": "The top is a saddle that was converged on DFT's forces, with a negative curvature along its mode. DFT relaxations from its two sides gave the structures before and after it. Those could stop at 0.05 eV/Å, so either may be a shelf and no true minimum.", "top_above_the_reactants_eV": {"rev-vdW-DF2": 0.8, "r²SCAN+rVV10": 0.85, "optB88-vdW": 0.77, "RPBE": 0.79, "range": "0.08 eV, 10% of their mean size (0.08 eV without RPBE)"}, "reaction_energy_eV": {"rev-vdW-DF2": -0.09, "r²SCAN+rVV10": -0.15, "optB88-vdW": -0.11, "RPBE": -0.2, "range": "0.11 eV, 80% of their mean size (0.06 eV without RPBE)", "signs": "agree"}, "rates": {"about": "By transition-state theory, at kT/h over the highest in free energy of the top and the two sides, with no tunnelling, diffusion or count of equivalent paths. Where two fragments meet, a constant is per site, and is to be multiplied by both coverages. The adsorbate's atoms vibrate harmonically on a rigid slab, with imaginary modes and those under 50 cm⁻¹ raised to that, which understates the entropy of what is loosely bound.", "°C": [200, 300, 400], "forward": {"rev-vdW-DF2_zero_point_change_to_the_top_eV": -0.08, "rev-vdW-DF2_prefactor_over_the_top_at_300_°C_per_s": "1.8e+13", "log10_rate_constant_per_s": {"rev-vdW-DF2": [5.5, 6.9, 8.0], "r²SCAN+rVV10": [4.9, 6.5, 7.6], "optB88-vdW": [5.7, 7.1, 8.1], "RPBE": [5.6, 7.0, 8.0], "range": [0.8, 0.6, 0.5], "range_without_RPBE": [0.8, 0.6, 0.5]}}, "backward": {"rev-vdW-DF2_zero_point_change_to_the_top_eV": 0.04, "rev-vdW-DF2_prefactor_over_the_top_at_300_°C_per_s": "3.1e+12", "log10_rate_constant_per_s": {"rev-vdW-DF2": [2.7, 4.4, 5.6], "r²SCAN+rVV10": [1.4, 3.3, 4.7], "optB88-vdW": [2.7, 4.4, 5.6], "RPBE": [1.6, 3.5, 4.8], "range": [1.3, 1.1, 0.9], "range_without_RPBE": [1.3, 1.1, 0.9]}}}, "in_rev-vdW-DF2": {"apart": {"CH2CH*": "C to 3 Mo (×2); H to 1 Mo (×2)", "CH2*": "C to 3 Mo; H to 1 Mo", "CH*": "C to 4 Mo"}, "along_the_path": {"before": {"eV_against_the_top_on_the_structures_mesh": -0.79, "parting_C1–C3_Å": 1.49, "bonded": "C to 3 Mo (×2); H to 1 Mo (×2)"}, "top": {"eV_against_the_top_on_the_structures_mesh": 0.0, "parting_C1–C3_Å": 2.1, "bonded": "C to 3 Mo (×2); H to 1 Mo"}, "after": {"eV_against_the_top_on_the_structures_mesh": -0.04, "parting_C1–C3_Å": 2.44, "bonded": "C to 3 Mo (×2); H to 1 Mo"}}, "at_the_top": {"bonds_to_the_slab_Å": {"C1–Mo(s)": [2.1, 2.1, 2.17], "C3–Mo(s)": [2.16, 2.24, 2.31], "H4–Mo(s)": [2.13]}, "own_bonds_Å": {"C1–H2": 1.1, "C3–H4": 1.13, "C3–H5": 1.11}, "bader_charge_e": -1.4, "bader_charges_e": {"C1": -0.86, "H2": 0.06, "C3": -0.66, "H4": 0.01, "H5": 0.05}, "work_function_eV": {"clean": 4.45, "with_it": 4.28}, "d_band_centre_of_the_bonded_atoms_when_clean_eV": -0.19, "largest_move_of_a_slab_atom_Å": 0.21, "wavenumbers_cm-1": "259i 276 315 385 395 403 472 520 729 854 876 1291 2650 2862 2968", "structure_Å": "C1 0.00 0.00 0.42; H2 0.15 0.07 1.51; C3 -1.43 -1.46 0.94; H4 -0.64 -2.06 1.49; H5 -1.87 -0.79 1.70; Mo(s) -1.17 -0.76 -1.24; Mo(s) 1.76 -0.23 -0.70; Mo(s) -0.24 1.77 -0.69; Mo(s) -3.39 -1.62 0.06; Mo(s) -1.21 -3.48 0.00"}}, "run_times": ["a search for a fragment's poses with the learned potential PET-MAD (71 atoms): 157 s on 16 vCPUs (Intel Xeon).", "a search for a step's saddles with the learned potential PET-MAD (71 atoms): 465 s on 16 vCPUs (AMD EPYC).", "rev-vdW-DF2 search for a saddle and its ends in our DFT code, with the learned potential PET-MAD choosing the steps (71 atoms): 522 s on 16 vCPUs (AMD EPYC).", "rev-vdW-DF2 relaxation of a slab in our DFT code (66 atoms): 29 s on 16 vCPUs (AMD EPYC).", "rev-vdW-DF2 single point on a slab in our DFT code, with a search for lower electronic states, 3 runs (66 to 71 atoms): 16 to 449 s each on 16 vCPUs (AMD EPYC, Intel Xeon).", "r²SCAN+rVV10 single point on a slab in our DFT code, with a search for lower electronic states, 2 runs (66 to 71 atoms): 117 to 344 s each on 16 vCPUs (AMD EPYC, Intel Xeon).", "optB88-vdW single point on a slab in our DFT code, with a search for lower electronic states, 2 runs (66 to 71 atoms): 36 to 81 s each on 16 vCPUs (AMD EPYC, Intel Xeon).", "RPBE single point on a slab in our DFT code, with a search for lower electronic states, 2 runs (66 to 71 atoms): 34 to 136 s each on 16 vCPUs (AMD EPYC, Intel Xeon).", "searches for saddles and their ends with a learned potential, and not DFT (71 atoms): 22 s on one shared H100.", "rev-vdW-DF2 force constants of an adsorbate by finite differences in our DFT code (71 atoms): 924 s on 16 vCPUs (Intel Xeon)."]}